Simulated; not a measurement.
{"formula": "CaTi2O5", "space_group": "Pmmn", "property": "orbital make-up of the electronic states", "method": {"name": "r²SCAN, with Löwdin's projections of the states", "program": "our DFT code", "known_error": "In our tests on 61 crystals, our DFT code and VASP agreed within 0.05 eV on a centre and 1 point on a share nine times in ten, but another choice of orbitals often changes a share by 10 to 60% of itself, and typically moves a centre by 0.1 eV, or by 0.3 for an early metal's d and 0.7 for a metal's p."}, "notes": ["Our DFT code projects the states on free atoms' orbitals, made orthogonal by Löwdin's method, and our own script averages over energy, so counts and shares are approximate.", "A shell's centre is the mean energy of the middle 80% of its filled states, over all its element's atoms, and its marks are the means around their 10% and 90% points. Its count includes its share of the bonds, so a formally empty shell has one too.", "What a shell has below the lowest energy that is counted, as in the 2s bands of N, O and F, is left out, so its count can be short.", "Energies are from the valence-band top, and states are counted down to −12 eV. A shell may have gaps between its marks, so its centre is a mean and needn't be a level. Weight in a distant band can pull a mark far out, and the centre too.", "The shares of the highest filled and the lowest empty state are means over any states that are degenerate with them. Those within 0.3 eV can differ, since a flatter band nearby can outweigh that state.", "The rest of the states lies in shells that aren't named, such as most elements' outer s, or in no orbital, as between the atoms. Most metals' empty p shells aren't projected on, so their neighbours' counts and shares take in part of that weight.", "The empty d shell of Ca is projected on for the shares, and not for the counts.", "The d shell of Ca is wide enough to take in part of the neighbours' states, so its weight in the filled states can be too high.", "The remaining notes are on the crystal's structure and ground state.", "In a wide-gap oxide of Ti, V, Nb, Ta, Mo or W, the gap in r²SCAN is typically 0 to 15% below the measured edge of absorption, by our tests."], "values": {"filled_shells": {"Ti 3d": {"electrons_per_atom": 2.0, "centre_eV": -2.47, "lower_mark_eV": -3.8, "upper_mark_eV": -0.8}, "O 2p": {"electrons_per_atom": 5.0, "centre_eV": -1.76, "lower_mark_eV": -3.5, "upper_mark_eV": -0.4}}, "shares_within_0.3_eV_of_the_valence_band_top_percent": {"O 2p": 93, "Ti 3d": 5, "Ca 3d": 1, "the rest": 2}, "shares_within_0.3_eV_of_the_conduction_band_bottom_percent": {"Ti 3d": 94, "O 2p": 4, "Ca 3d": 1, "the rest": 1}, "shares_of_the_highest_filled_state_percent": {"O 2p": 93, "Ti 3d": 4, "Ca 3d": 1, "the rest": 2}, "shares_of_the_lowest_empty_state_percent": {"Ti 3d": 96, "O 2p": 2, "Ca 3d": 2}}, "structure": {"origin_choice": 2, "cell": {"a": 3.607, "b": 11.599, "c": 4.902}, "sites": [["Ca", "2a", 0.25, 0.25, 0.1376], ["Ti", "4e", 0.25, 0.5982, 0.394], ["O", "2b", 0.25, 0.75, 0.54], ["O", "4e", 0.25, 0.0757, 0.4676], ["O", "4e", 0.25, 0.6271, 0.0525]], "relaxed_in": "r²SCAN", "starting_structure": "a calculated one from the Materials Project"}, "ground_state": {"method": "r²SCAN", "program": "our DFT code", "energy_above_hull_meV_per_atom": 24, "magnetic_order": "none"}, "notes_on_the_results": {"notes": ["The remaining notes are on the crystal's structure and ground state.", "The crystal lies 24 meV per atom above another structure of this formula, one built by analogy with a form of CaGe₂O₅, in space group Pbam."]}, "run_times": {"this_property": ["Our DFT code, r²SCAN single point with density of states, 2 runs (16 atoms, 105 k-points, 900-point k-mesh for the density of states): 17 to 18 s each on 16 vCPUs (AMD EPYC).", "Of these, the runs added for the analysis of the shells (methods run: r²SCAN) used 4.8 vCPU-minutes.", "Of these, the runs added for the analysis of the band edges (methods run: r²SCAN) used 4.5 vCPU-minutes.", "A calculation may also rest on runs that weren't added for it."]}}